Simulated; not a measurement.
{"formula": "Fr2NpF6", "space_group": "P-3m1", "property": "relaxed structure and formation energy", "method": {"name": "r²SCAN", "program": "dft", "known_error": "On compounds of Pa to Cm in our tests, with or without rVV10, it missed over 50 measured formation enthalpies by 0.07 to 0.08 eV per atom and 147 volumes by 2.2% on average."}, "notes": ["DFT took every step of the relaxation. No distortion of lower symmetry was looked for, except any that an order of spins or orbitals brings, so the crystal may be unstable against one.", "The hull is built from a list of measured and predicted phases of these elements, in the same method. Most of those were relaxed by a learned potential and then loosely by DFT, which in a few left the potential's cell as it was.", "The formation energy is relative to bcc Fr (a calculated form, as the solid has never been made), α-Np and F₂ molecules.", "Our list of phases has no other structure of this formula, so none was compared.", "Nearly all the compounds of Fr from which the hull is built are copies of like elements' compounds, so a missing competing phase is likelier than usual.", "A partly filled 5f shell has several states in r²SCAN, and a calculation can end in one that is up to 0.1 eV per atom above the lowest, with another gap and another ranking of the magnetic orders.", "The moments on neptunium are the spins alone, without the orbital moment, which opposes the spin and is usually as large or larger. The real moments on neptunium, and their order, may be quite different, or they may vanish.", "Francium and neptunium have no stable isotopes, so this crystal is radioactive.", "r²SCAN can choose the wrong magnetic order, or give one to a crystal that really has none."], "caution": "Some of these results are doubtful; see the notes after them.", "structure": {"cell": {"a": 6.721, "c": 5.055}, "sites": [["Fr", "2d", "1/3", "2/3", 0.2996], ["Np", "1a", 0, 0, 0], ["F", "6i", 0.1573, 0.8427, 0.7691]], "relaxed_in": "r²SCAN", "before_relaxation": {"source": "a guess, made by putting other elements into another crystal's structure, with its cell estimated from like compounds, by learned potentials and a fit to DFT's volumes", "space_group": "P-3m1", "cell": {"a": 6.683, "c": 5.031}, "sites": [["Fr", "2d", "1/3", "2/3", 0.3008], ["Np", "1a", 0, 0, 0], ["F", "6i", 0.1614, 0.8386, 0.7676]]}}, "values": {"formation_energy_eV_per_atom": -3.587, "energy_above_hull_meV_per_atom": 0, "band_gap_eV": 1.98, "gap_is_direct": true, "least_direct_gap_eV": 1.98, "density_g_per_cm3": 6.69, "volume_Å3_per_atom": 21.97, "magnetic_order": "antiferromagnetic", "kind_of_order_is_decided_in_this_method": false, "net_moment_μB_per_formula_unit": 0.0, "dimensions_of_bonding": 3, "is_polar": false, "nearest_neighbours_Å": {"Np–F": 2.17, "Fr–F": 3.14}, "neighbours": {"Fr": "12 F (3 at 3.14 and 9 at 3.38 Å) [FrF₁₂ anticuboctahedron]", "Np": "6 F at 2.17 Å [NpF₆ octahedron, angles 86 to 94°]", "F": "1 Np at 2.17 Å and 4 Fr (1 at 3.14 and 3 at 3.38 Å)"}, "lowest_mixture_of_other_formulas": [{"formula": "Fr3NpF7", "space_group": "Cm", "share_of_atoms": 0.764, "formation_energy_eV_per_atom": -3.436, "structure_is_by_analogy": true}, {"formula": "FrNp3F13", "space_group": "Pmc2_1", "share_of_atoms": 0.236, "formation_energy_eV_per_atom": -3.911, "structure_is_by_analogy": true}]}, "notes_on_the_results": {"notes": ["The relaxed crystal is itself among the listed phases, one built by analogy with a form of Cs₂NpF₆.", "The magnetic order is undecided, since the states that were compared may fill their orbitals differently.", "Its gap is called direct or indirect in the zone of the magnetic cell, which is twice as large as the crystal's primitive cell and folds its bands. r²SCAN puts the filled 5f levels of neptunium too high and the empty ones too low, so the real gap may be much wider than r²SCAN's, as it was by 1.5 to 2 eV in our tests of three dioxides. Spin–orbit coupling, which is left out, splits the 5f bands of neptunium, and may change the band gap markedly.", "Its bands and formation energy have no values with spin–orbit coupling, since the further runs for that didn't find the crystal's gap again, even without the coupling. In r²SCAN their gaps are 1.92 eV with it and 1.71 eV without it, on their own k-mesh."]}, "run_times": {"relaxation_and_ground_state": ["r²SCAN single point, 9 runs (9 atoms): from 11 s (175 k-points, light settings) to 43 s (150 k-points, spin-polarised, light settings) on 4 vCPUs (Intel Xeon), summing to 4.1 min.", "r²SCAN single point, 6 runs (spin-polarised): from 8 s (18 atoms, 100 k-points, light settings) to 3.4 min (18 atoms, 96 k-points) on 16 vCPUs, summing to 7.2 min.", "r²SCAN relaxation, 3 runs (spin-polarised): from 72 s (18 atoms, 24 k-points, 7 steps) to 2.6 min (9 atoms, 243 k-points, 7 steps) on 16 vCPUs (Intel Xeon), summing to 6.3 min.", "r²SCAN single point with band energies, 3 runs (18 atoms, spin-polarised): from 25 s (18 k-points, bands at 11 k-points) to 4.4 min (96 k-points, bands at 86 k-points) on 16 vCPUs (Intel Xeon), summing to 7.9 min.", "r²SCAN+SOC single point with band energies (18 atoms, 18 k-points, bands at 11 k-points): 3.9 min on 16 vCPUs (Intel Xeon).", "Together these used 7.0 vCPU-hours."]}}